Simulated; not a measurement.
{"formula": "La2HgI6", "space_group": "P-31m", "property": "electric field gradients and quadrupole couplings", "method": {"name": "r²SCAN+rVV10", "program": "dft", "known_error": "These runs use's own PAW data, which differ from the ground state's."}, "notes": ["The gradients are for atoms at rest. Vzz is the tensor's principal value of largest size. A coupling is the size of eQVzz/h, for the isotope's tabulated quadrupole moment Q (Stone, IAEA, INDC(NDS)-0833, 2021).", "Spin–orbit coupling is left out, which can move the gradients at and beside Hg and I. In our tests it moved some heavy elements' by next to nothing, and Bi's in Bi₂Se₃ by over half.", "We haven't compared a gradient at Hg with measurement, so the known error doesn't cover it.", "The remaining notes are on the crystal's structure and ground state.", "The gap of a halide in r²SCAN+rVV10 is typically 25 to 35% too narrow, by our tests."], "caution": "The crystal's structure or ground state is in some doubt; see the notes after the results.", "values": {"sites": {"La": {"Vzz_1e21_V_per_m2": -1.69, "asymmetry": 0.0, "isotope": "139La", "quadrupole_coupling_size_MHz": 8.4, "highest_NQR_line_MHz": 1.8}, "Hg": {"Vzz_1e21_V_per_m2": 0.3, "asymmetry": 0.0, "Vzz_axis": "along c", "isotope": "201Hg", "quadrupole_coupling_size_MHz": 2.78, "highest_NQR_line_MHz": 1.39}, "I": {"Vzz_1e21_V_per_m2": -9.62, "asymmetry": 0.16, "isotope": "127I", "quadrupole_coupling_size_MHz": 160, "highest_NQR_line_MHz": 47.7}}}, "structure": {"cell": {"a": 8.176, "c": 7.599}, "sites": [["La", "2c", "1/3", "2/3", 0], ["Hg", "1b", 0, 0, 0.5], ["I", "6k", 0.3786, 0, 0.2468]], "relaxed_in": "r²SCAN+rVV10", "starting_structure": "a calculated one from the Alexandria database"}, "ground_state": {"method": "r²SCAN+rVV10", "program": "dft", "energy_above_hull_meV_per_atom": 137, "magnetic_order": "none"}, "notes_on_the_results": {"notes": ["The remaining notes are on the crystal's structure and ground state.", "The crystal's relaxation moved far from the starting structure.", "The crystal's strongest bonds, judged by their lengths, formed layers before its relaxation, and now form a three-dimensional network."]}, "run_times": {"this_property": ["r²SCAN+rVV10 single point with electric field gradients (9 atoms, 96 k-points): 71 s on 4 vCPUs (Intel Xeon)."]}}